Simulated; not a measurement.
{"formula": "Ti2I3Cl", "space_group": "Pmn2_1", "property": "orbital make-up of the electronic states", "method": {"name": "r²SCAN+U+rVV10 (U = 1.4 eV on Ti), with Löwdin's projections of the states", "program": "our DFT code", "known_error": "In our tests on eleven compounds of Cr to Ni, VASP's U, which acts on other orbitals than our DFT code's, gave the d states 1 to 9 points more of the valence edge, in one made the lowest empty state another band's, and moved the d states' centre up by up to 0.4 eV and the anion's p down by up to 0.6 in the five where those were compared, while another choice of orbitals often changes a share by 10 to 60% of itself."}, "notes": ["Our DFT code projects the states on free atoms' orbitals, made orthogonal by Löwdin's method, and our own script averages over energy, so counts and shares are approximate.", "A shell's centre is the mean energy of the middle 80% of its filled states, over all its element's atoms, and its marks are the means around their 10% and 90% points. Its count includes its share of the bonds, so a formally empty shell has one too.", "Energies are from the valence-band top, and states are counted down to −17 eV. A shell may have gaps between its marks, so its centre is a mean and needn't be a level. Weight in a distant band can pull a mark far out, and the centre too.", "The U lowers the filled states of the shell that it acts on and raises the empty ones, so these figures depend on its size.", "The shares of the highest filled and the lowest empty state are means over any states that are degenerate with them. Those within 0.3 eV can differ, since a flatter band nearby can outweigh that state.", "The rest of the states lies in shells that aren't named, such as most elements' outer s, or in no orbital, as between the atoms. Most metals' empty p shells aren't projected on, so their neighbours' counts and shares take in part of that weight.", "These states are calculated without spin–orbit coupling, which would split I 5p.", "The remaining notes are on the crystal's structure and ground state.", "In our tests on five chlorides and bromides, the gap in r²SCAN with a U was up to 1.5 eV too narrow.", "r²SCAN+U+rVV10 can choose the wrong magnetic order, or give one to a crystal that really has none."], "caution": "The crystal's structure or ground state is in some doubt; see the notes after the results.", "structure": {"cell": {"a": 4.082, "b": 7.043, "c": 13.564}, "sites": [["Ti", "2a", 0, -0.079, 0], ["Ti", "2a", 0, 0.5972, 0.4979], ["I", "2a", 0, 0.2535, 0.3755], ["I", "2a", 0, 0.5803, 0.1233], ["I", "2a", 0, 0.9233, 0.6294], ["Cl", "2a", 0, 0.2433, 0.9081]], "relaxed_in": "r²SCAN+U+rVV10 (U = 1.4 eV on Ti)", "starting_structure": "a calculated one from the Open Quantum Materials Database"}, "values": {"filled_shells": {"Ti 3d": {"electrons_per_atom": 2.7, "centre_eV": -1.09, "lower_mark_eV": -4.4, "upper_mark_eV": -0.1}, "I 5p": {"electrons_per_atom": 5.4, "centre_eV": -2.95, "lower_mark_eV": -4.4, "upper_mark_eV": -1.9}, "Cl 3p": {"electrons_per_atom": 5.5, "centre_eV": -4.53, "lower_mark_eV": -5.2, "upper_mark_eV": -3.1}}, "shares_within_0.3_eV_of_the_valence_band_top_percent": {"Ti 3d": 85, "I 5p": 12, "Cl 3p": 2, "the rest": 1}, "shares_within_0.3_eV_of_the_conduction_band_bottom_percent": {"Ti 3d": 93, "I 5p": 3, "Cl 3p": 1, "the rest": 4}, "shares_of_the_highest_filled_state_percent": {"Ti 3d": 80, "I 5p": 17, "Cl 3p": 2, "the rest": 1}, "shares_of_the_lowest_empty_state_percent": {"Ti 3d": 91, "I 5p": 2, "Cl 3p": 1, "the rest": 6}}, "ground_state": {"method": "r²SCAN+U+rVV10", "program": "our DFT code", "energy_above_hull_meV_per_atom": 27, "magnetic_order": "antiferromagnetic"}, "notes_on_the_results": {"notes": ["The remaining notes are on the crystal's structure and ground state.", "The crystal's relaxation moved far from the starting structure.", "In its magnetic order, a distortion shifts atoms by up to 0.02 Å, which is averaged out in the structure that is given.", "The electrons with a U may settle in several states, and this is the lowest that a search found in this cell."]}, "run_times": {"this_property": ["Our DFT code, r²SCAN+U+rVV10 single point with density of states (24 atoms, 48 k-points, 256-point k-mesh for the density of states, spin-polarised): 16 min on 16 vCPUs (Intel Xeon)."]}}